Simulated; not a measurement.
{"material": "amorphous Zr₀.₈Ti₀.₂O₂ on GaN", "family": "amorphous insulators on GaN and silicon carbide", "design": {"channel": "GaN", "host": "Zr", "guest": "Ti", "share": 0.2, "nitrogen": 0}, "what": "one cell of amorphous Zr₀.₈Ti₀.₂O₂", "formula": "Ti7Zr28O70", "method": "Quenched from the melt with the learned potential PET-MAD, which also gave the vibrations, and relaxed with its cell in r²SCAN (our DFT code). The gap with vibrations is from one snapshot, so its difference from the gap at rest is noisy. A gap is at Γ. It passes over one filled level for every 20 anions, and up to as many empty ones that are spread over fewer than ten atoms. The optical permittivity is from r²SCAN in VASP.", "check_against_measurements": {"summary": "Barriers for holes were compared with 18 photoemission values from three groups, mostly of simple oxides on GaN. A change of insulator within one group's values was 0.63 eV off, against 1.03 eV for predicting no change, but among the metal oxides alone it was hardly better than predicting no change. Barriers for electrons failed the same check (1.6 eV off, no better than no change), and oxynitrides, the interface's own dipole and the other properties are unchecked.", "properties": {"barrier for holes": {"bar": "missed, with an error in a change of 0.63 eV, where 0.5 was allowed and predicting no change gives 1.03", "least_change_taken_as_resolved": "0.65 eV"}}, "failed": {"barrier for electrons": "an error in a change of 1.63 eV, against a bar of 0.50 and 1.60 for predicting no change"}}, "known_limit": "Against 12 measured cases on GaN and SiC, ten of this method's conduction edges were within about 0.8 eV, as often high as low. MgO's was about 3 eV too low, and that of an oxide of Al and Ti 1.5 eV too high. So a change in the barrier for electrons between insulators was no better than predicting none.", "caveats": ["By our own rule, a cell is partly crystallised if its cations' strongest Bragg peak is over half a perfect crystal's. Glassy ones have 0.15 to 0.4 of it, and some lie between.", "The hybrid's gaps of these glasses can miss those of real films by about 2 eV either way. Silica's is 9.9 eV against a measured 8.9 (Afanas'ev and Stesmans, 2000), and MgO's barriers on GaN are 2.3 eV for holes and 0.1 for electrons, against a measured 1.2 and 2.8 (Supardan and colleagues, 2019)."], "quench_ps": 14.1, "partly_crystallised": false, "density_g_cm3": 4.92, "optical_permittivity_zz": 4.572, "gap_ev": {"r2scan": 3.991, "hse06": 5.172, "dielectric_dependent_pbe0": 5.637, "dielectric_dependent_pbe0_with_vibrations": 5.177}, "cations": {"Ti": {"anions_around": 5.571, "median_bond_angstrom": 1.932}, "Zr": {"anions_around": 6.429, "median_bond_angstrom": 2.127}}, "largest_force_left_ev_angstrom": 0.035, "structure_from_learned_potential": {"lattice_angstrom": [[11.067, 0.0, 0.0], [0.0, 11.067, 0.0], [0.0, 0.0, 11.067]], "sites_fractional": [["O", 0.4948, 0.1477, 0.9819], ["O", 0.2332, 0.4641, 0.9408], ["O", 0.3727, 0.3801, 0.1665], ["O", 0.6255, 0.9731, 0.8279], ["O", 0.2755, 0.2385, 0.9641], ["O", 0.118, 0.6745, 0.9932], ["Zr", 0.4796, 0.7783, 0.5825], ["Zr", 0.8837, 0.42, 0.8269], ["Zr", 0.0136, 0.9174, 0.4629], ["Zr", 0.303, 0.078, 0.0209], ["Zr", 0.2846, 0.0661, 0.6611], ["Ti", 0.1701, 0.644, 0.4876], ["Zr", 0.6034, 0.0439, 0.1384], ["O", 0.787, 0.1361, 0.6071], ["O", 0.2973, 0.6176, 0.1593], ["O", 0.7943, 0.6898, 0.5404], ["Zr", 0.1477, 0.3303, 0.5862], ["O", 0.1303, 0.9758, 0.3412], ["O", 0.0592, 0.81, 0.1588], ["Zr", 0.6106, 0.316, 0.9699], ["O", 0.7863, 0.3635, 0.9886], ["O", 0.5677, 0.4604, 0.094], ["Zr", 0.4729, 0.1874, 0.4899], ["Ti", 0.9094, 0.8675, 0.1797], ["O", 0.9336, 0.0316, 0.173], ["O", 0.8738, 0.8572, 0.3496], ["O", 0.7278, 0.6682, 0.323], ["O", 0.8746, 0.0289, 0.8092], ["O", 0.6775, 0.6635, 0.9595], ["O", 0.4968, 0.45, 0.8814], ["Zr", 0.7344, 0.9775, 0.6791], ["Zr", 0.0986, 0.6158, 0.1684], ["O", 0.2841, 0.5013, 0.3769], ["Zr", 0.1339, 0.5836, 0.8342], ["O", 0.7767, 0.4166, 0.5079], ["O", 0.1096, 0.43, 0.2008], ["O", 0.9102, 0.2803, 0.295], ["O", 0.4147, 0.6812, 0.9562], ["Zr", 0.3284, 0.8074, 0.8238], ["O", 0.4888, 0.1012, 0.6564], ["O", 0.628, 0.2274, 0.1452], ["O", 0.9451, 0.0919, 0.4257], ["O", 0.7738, 0.8029, 0.7744], ["Zr", 0.3828, 0.5059, 0.0301], ["O", 0.1538, 0.2703, 0.3908], ["O", 0.9981, 0.4474, 0.9646], ["O", 0.5632, 0.6057, 0.6151], ["Ti", 0.0967, 0.8535, 0.9775], ["O", 0.544, 0.7446, 0.4109], ["O", 0.4215, 0.0391, 0.1675], ["Ti", 0.6956, 0.8295, 0.3863], ["O", 0.3381, 0.8827, 0.6514], ["O", 0.8993, 0.9216, 0.6103], ["Zr", 0.9081, 0.3923, 0.142], ["O", 0.1139, 0.6738, 0.3413], ["O", 0.924, 0.8799, 0.9855], ["O", 0.3791, 0.0364, 0.4552], ["O", 0.1073, 0.0305, 0.9682], ["O", 0.7267, 0.4911, 0.7787], ["O", 0.551, 0.8828, 0.0393], ["Zr", 0.8209, 0.2489, 0.4586], ["O", 0.7451, 0.0304, 0.0251], ["O", 0.4029, 0.2779, 0.3535], ["O", 0.5071, 0.7675, 0.7655], ["O", 0.15, 0.1849, 0.7413], ["O", 0.2849, 0.873, 0.0091], ["Zr", 0.3049, 0.9884, 0.2987], ["Zr", 0.726, 0.8457, 0.9495], ["Zr", 0.9044, 0.734, 0.6661], ["Zr", 0.5833, 0.5951, 0.8098], ["O", 0.5348, 0.506, 0.3635], ["O", 0.7694, 0.7908, 0.1277], ["Ti", 0.4268, 0.785, 0.0932], ["Zr", 0.1204, 0.3017, 0.9125], ["O", 0.9552, 0.5958, 0.772], ["Zr", 0.9772, 0.1151, 0.6822], ["O", 0.212, 0.1159, 0.1868], ["Zr", 0.4039, 0.6406, 0.3225], ["O", 0.1233, 0.5039, 0.5511], ["O", 0.3171, 0.2432, 0.5867], ["O", 0.6468, 0.9525, 0.2923], ["Ti", 0.5248, 0.1012, 0.8225], ["O", 0.526, 0.6758, 0.1744], ["O", 0.0058, 0.2327, 0.0751], ["Zr", 0.9246, 0.0834, 0.982], ["O", 0.9121, 0.5782, 0.1497], ["O", 0.0978, 0.4091, 0.759], ["O", 0.3486, 0.0274, 0.8346], ["O", 0.9458, 0.237, 0.8417], ["O", 0.0637, 0.7564, 0.561], ["O", 0.6391, 0.8923, 0.5455], ["Zr", 0.5524, 0.3553, 0.2562], ["O", 0.1301, 0.8191, 0.8218], ["O", 0.6272, 0.2287, 0.8121], ["O", 0.2771, 0.6482, 0.7504], ["Zr", 0.0443, 0.1489, 0.2735], ["Zr", 0.6804, 0.5602, 0.4741], ["Ti", 0.25, 0.3706, 0.2916], ["O", 0.1176, 0.0187, 0.5936], ["O", 0.742, 0.4387, 0.2311], ["O", 0.975, 0.2742, 0.5831], ["O", 0.3573, 0.821, 0.2533], ["O", 0.6336, 0.2357, 0.4074], ["O", 0.331, 0.7031, 0.4864], ["Zr", 0.7066, 0.6054, 0.1511]]}, "structure_after_r2scan": {"lattice_angstrom": [[10.786, -0.025, -0.131], [-0.025, 11.142, 0.144], [-0.131, 0.144, 11.263]], "sites_fractional": [["O", 0.4993, 0.1383, 0.9835], ["O", 0.2362, 0.4653, 0.9481], ["O", 0.3733, 0.3841, 0.1714], ["O", 0.6281, 0.9749, 0.8307], ["O", 0.2833, 0.238, 0.9666], ["O", 0.1099, 0.6759, 0.9916], ["Zr", 0.4759, 0.7777, 0.581], ["Zr", 0.8791, 0.4183, 0.8255], ["Zr", 0.0104, 0.9258, 0.4686], ["Zr", 0.3005, 0.0745, 0.0206], ["Zr", 0.2864, 0.0667, 0.6624], ["Ti", 0.1605, 0.6456, 0.4859], ["Zr", 0.6078, 0.0428, 0.1381], ["O", 0.7858, 0.138, 0.6049], ["O", 0.2908, 0.6165, 0.1624], ["O", 0.79, 0.6984, 0.5402], ["Zr", 0.1533, 0.3326, 0.5921], ["O", 0.1316, 0.976, 0.3474], ["O", 0.0649, 0.8102, 0.1568], ["Zr", 0.602, 0.3143, 0.9734], ["O", 0.7831, 0.3583, 0.9847], ["O", 0.57, 0.4599, 0.0943], ["Zr", 0.4793, 0.1832, 0.4895], ["Ti", 0.9134, 0.8687, 0.1842], ["O", 0.9371, 0.0311, 0.1711], ["O", 0.8786, 0.8559, 0.3498], ["O", 0.7305, 0.6654, 0.3246], ["O", 0.8714, 0.0318, 0.8092], ["O", 0.6777, 0.664, 0.9598], ["O", 0.4935, 0.4548, 0.8869], ["Zr", 0.7252, 0.9801, 0.6766], ["Zr", 0.0956, 0.6166, 0.1681], ["O", 0.2843, 0.4986, 0.3795], ["Zr", 0.1331, 0.5824, 0.8396], ["O", 0.777, 0.418, 0.5054], ["O", 0.105, 0.4298, 0.2002], ["O", 0.91, 0.2777, 0.2893], ["O", 0.411, 0.6882, 0.96], ["Zr", 0.3285, 0.809, 0.8222], ["O", 0.5011, 0.0948, 0.6562], ["O", 0.6228, 0.2259, 0.1489], ["O", 0.94, 0.0935, 0.4214], ["O", 0.7724, 0.8044, 0.7748], ["Zr", 0.388, 0.5154, 0.0388], ["O", 0.1538, 0.2681, 0.3893], ["O", 0.9992, 0.4485, 0.9587], ["O", 0.5563, 0.6068, 0.6162], ["Ti", 0.0952, 0.8506, 0.9749], ["O", 0.5444, 0.7379, 0.4141], ["O", 0.4221, 0.0238, 0.1626], ["Ti", 0.6989, 0.8231, 0.3893], ["O", 0.3356, 0.885, 0.651], ["O", 0.8955, 0.9258, 0.6127], ["Zr", 0.9093, 0.3893, 0.1377], ["O", 0.0993, 0.6642, 0.3404], ["O", 0.923, 0.8832, 0.9851], ["O", 0.3903, 0.0324, 0.4495], ["O", 0.1088, 0.0317, 0.9684], ["O", 0.7238, 0.4962, 0.7719], ["O", 0.5551, 0.8813, 0.0393], ["Zr", 0.8257, 0.2524, 0.4549], ["O", 0.7466, 0.032, 0.0248], ["O", 0.4044, 0.2761, 0.355], ["O", 0.5078, 0.7686, 0.7634], ["O", 0.1551, 0.1871, 0.7422], ["O", 0.2835, 0.8726, 0.0046], ["Zr", 0.3077, 0.9834, 0.2989], ["Zr", 0.7287, 0.8451, 0.9486], ["Zr", 0.9028, 0.7386, 0.6687], ["Zr", 0.5811, 0.5971, 0.8104], ["O", 0.5371, 0.504, 0.3632], ["O", 0.7736, 0.7897, 0.1281], ["Ti", 0.4261, 0.7914, 0.0949], ["Zr", 0.1259, 0.3042, 0.9124], ["O", 0.9553, 0.5935, 0.7662], ["Zr", 0.9753, 0.117, 0.686], ["O", 0.2148, 0.1122, 0.1873], ["Zr", 0.4014, 0.6391, 0.3239], ["O", 0.1242, 0.5036, 0.552], ["O", 0.3229, 0.2383, 0.5849], ["O", 0.6495, 0.9443, 0.29], ["Ti", 0.5263, 0.1019, 0.8246], ["O", 0.5211, 0.6716, 0.1734], ["O", 0.0082, 0.2334, 0.0726], ["Zr", 0.9245, 0.0865, 0.9798], ["O", 0.9083, 0.575, 0.1379], ["O", 0.1068, 0.4101, 0.759], ["O", 0.3498, 0.0285, 0.8337], ["O", 0.9465, 0.2385, 0.84], ["O", 0.0599, 0.7594, 0.5581], ["O", 0.6358, 0.891, 0.5436], ["Zr", 0.5558, 0.3554, 0.2576], ["O", 0.1237, 0.8224, 0.8203], ["O", 0.6208, 0.2366, 0.8161], ["O", 0.2759, 0.651, 0.7547], ["Zr", 0.0462, 0.1484, 0.2725], ["Zr", 0.6776, 0.5622, 0.4794], ["Ti", 0.2504, 0.3706, 0.2952], ["O", 0.1155, 0.0248, 0.596], ["O", 0.7456, 0.4368, 0.2292], ["O", 0.9794, 0.2739, 0.581], ["O", 0.3549, 0.8169, 0.2523], ["O", 0.6387, 0.2342, 0.4039], ["O", 0.3241, 0.7063, 0.4816], ["Zr", 0.7092, 0.6057, 0.1533]]}, "run_times": ["r²SCAN and HSE06 on the channel's crystal in our DFT code (4 atoms): 11 s on 16 vCPUs (Intel Xeon).", "melt, quench and vibrations of the glass with PET-MAD, 6 runs (105 atoms): 2,358 to 2,592 s each on 4 vCPUs (AMD EPYC).", "r²SCAN relaxation of the glass in our DFT code, 6 runs (105 atoms): 241 to 847 s each on 16 vCPUs (AMD EPYC, Intel Xeon).", "levels of the glass in our DFT code, once with HSE06 and twice with dielectric-dependent PBE0, 6 runs (105 atoms): 270 to 961 s each on 16 vCPUs (AMD EPYC, Intel Xeon).", "melt and quench of the insulator on the channel with PET-MAD, 10 runs (282 atoms): 714 to 2,606 s each on 16 vCPUs (AMD EPYC, Intel Xeon).", "r²SCAN relaxation of the stack in our DFT code, 10 runs (372 atoms): 401 to 894 s each on 16 vCPUs (AMD EPYC, Intel Xeon)."]}